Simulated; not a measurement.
{"formula": "Tl2Pt3SnS6", "space_group": "P-3m1", "property": "band gap", "method": {"name": "HSE06, without phonons or spin–orbit coupling, but for the values that name the coupling", "program": "dft", "known_error": "In our tests on nine compounds of Pd, Pt or Ir without moments, none an oxide, fluoride or chloride, HSE06 missed the measured gap by 0.3 eV on average, either way."}, "notes": ["HSE06's band edges were sought on its k-mesh, at points where the ground state's bands lie at or near their edges, and where its own levels pointed to a narrower gap. So a place that symmetry doesn't fix is usually taken from those bands, and is only rough.", "The change that spin–orbit coupling makes to the gap is from HSE06 made self-consistent with it.", "Coordinates of k are in the reciprocal axes of the conventional cell."], "structure": {"cell": {"a": 7.273, "c": 6.17}, "sites": [["Tl", "2d", "1/3", "2/3", 0.3702], ["Pt", "3e", 0.5, 0, 0], ["Sn", "1a", 0, 0, 0], ["S", "6i", 0.1803, 0.8197, 0.8029]], "relaxed_in": "r²SCAN", "starting_structure": "a calculated one, made by putting other elements into a structure from the Materials Project or the Crystallography Open Database and relaxing it with the learned potential PET-OMat"}, "values": {"band_gap_eV": 1.79, "gap_type": "indirect", "valence_top_at": "near k = (0.5, 0, 0.2)", "conduction_bottom_at": "H", "least_direct_gap_eV": 1.88, "least_direct_gap_at": "H", "band_gap_with_spin_orbit_eV": 1.73, "least_direct_gap_with_spin_orbit_eV": 1.82}, "ground_state": {"method": "r²SCAN", "program": "dft", "energy_above_hull_meV_per_atom": 0, "band_gap_eV": 1.22, "band_gap_with_spin_orbit_eV": 1.16, "magnetic_order": "none"}, "run_times": {"this_property": ["HSE06 single point with band energies, 2 runs (12 atoms): 18 s (18 k-points, bands at 2 k-points) and 45 s (80 k-points, bands at 6 k-points) on 16 vCPUs (AMD EPYC).", "HSE06+SOC single point with band energies (12 atoms, 18 k-points, bands at 2 k-points): 86 s on 16 vCPUs (AMD EPYC).", "Together these used 40 vCPU-minutes."]}}